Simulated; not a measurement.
{"formula": "Sr2La2MgMnO8", "space_group": "P4/mmm", "property": "magnetic ground state among collinear orders", "method": {"name": "r²SCAN+U (U = 1.7 eV on Mn)", "program": "dft", "known_error": "On oxides and halides with a U in our tests, it told rightly whether a magnet has a net moment or is an antiferromagnet in 158 of 184, missed measured ordered moments by 0.3 μB on average, and gave an order to 10 of 11 that really have none. Its competing phases and elements may have used any of our builds. Put on one zero, their energies agreed within 0.13 meV per atom in nine of ten, but about one magnetic run in fifty ended in another state."}, "notes": ["The moments are spins alone, and a site's is that within a sphere whose radius is about 0.4 of its atom's shortest bond.", "In our tests on oxides, the gap in r²SCAN with a U missed measured ones by 0.5 eV on average, and was about as often too wide as too narrow."], "caution": "Some of these results are doubtful; see the notes after them.", "values": {"magnetic_order": "antiferromagnetic", "kind_of_order_is_decided_in_this_method": true, "net_moment_μB_per_formula_unit": 0.0, "site_moments_μB": {"Mn": [2.58, -2.58]}, "list_of_orders": [{"order": "the ground state's order (spins opposed in all of the Mn–Mn pairs at 3.83 Å and all at 12.58 Å)", "energy_meV_per_magnetic_atom": -47}, {"order": "spins opposed in all of the Mn–Mn pairs at 3.83 Å and none at 12.58 Å", "energy_meV_per_magnetic_atom": -47}, {"order": "spins opposed in half of the Mn–Mn pairs at 3.83 Å and all at 12.58 Å", "energy_meV_per_magnetic_atom": -23}, {"order": "spins opposed in half of the Mn–Mn pairs at 3.83 Å and none at 12.58 Å", "energy_meV_per_magnetic_atom": -23}, {"order": "parallel spins", "energy_meV_per_magnetic_atom": 0}]}, "structure": {"cell": {"a": 3.819, "c": 12.6}, "sites": [["Sr", "2g", 0, 0, 0.3604], ["La", "2h", 0.5, 0.5, 0.139], ["Mg", "1a", 0, 0, 0], ["Mn", "1d", 0.5, 0.5, 0.5], ["O", "2e", 0, 0.5, 0.5], ["O", "2f", 0, 0.5, 0], ["O", "2g", 0, 0, 0.1718], ["O", "2h", 0.5, 0.5, 0.3439]], "relaxed_in": "r²SCAN+U (U = 1.7 eV on Mn)", "starting_structure": "a calculated one from the Alexandria database"}, "ground_state": {"method": "r²SCAN+U", "program": "dft", "energy_above_hull_meV_per_atom": 78}, "notes_on_the_results": {"notes": ["By their coarse meshes of k-points, the list's energies can be several meV off.", "The crystal lies 78 meV per atom above another structure of this formula, one from the Materials Project in space group Pmm2.", "Spins are opposed in all of the Mn–Mn pairs at 3.82 Å and in none at 5.40 Å. The spins form alternating (111) layers, 2.6 Å apart. The pairs that O bridges at over 140° are Mn–O–Mn at 3.82 Å (180°), all opposed.", "This is the lowest state found from 11 collinear starts. The list's distances and energies, per Mn, are from rougher runs with fewer k-points, on the structure relaxed from parallel spins. With the two compared states relaxed and with the full k-points, this state lies 50 meV per Mn below parallel spins. The list leaves out further states, from 0.0 up. In the list, the states at −23 and 0 are metals."]}}